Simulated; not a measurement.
{"formula": "KF·4H2O", "space_group": "P2_1/c", "property": "electric field gradients and quadrupole couplings", "method": {"name": "r²SCAN+rVV10", "program": "dft", "known_error": "In our tests on 74 crystals, 83 quadrupole couplings of various elements lay typically 10% from the measured ones, and within 25% four times in five, though small ones can be far off."}, "notes": ["The gradients are for atoms at rest. Vzz is the tensor's principal value of largest size. A coupling is the size of eQVzz/h, for the isotope's tabulated quadrupole moment Q (Stone, IAEA, INDC(NDS)-0833, 2021). A site's number counts its element's sites in the structure's order.", "Our tests had no ²H. Where water or a CH₃, NH₃ or NH₄ group turns, a measured coupling is an average, and can be far smaller.", "The remaining notes are on the crystal's structure and ground state.", "The gap in r²SCAN+rVV10 is typically 20 to 30% too narrow, by our tests."], "caution": "Some of these results are doubtful; see the notes after them.", "structure": {"cell": {"a": 6.69, "b": 13.091, "c": 6.545, "beta": 90.5}, "sites": [["K", "4e", 0.1644, 0.1307, 0.5002], ["O", "4e", 0.0458, 0.1745, 0.108], ["O", "4e", 0.2143, 0.5691, 0.8885], ["O", "4e", 0.3016, 0.062, 0.8725], ["O", "4e", 0.4631, 0.6856, 0.1373], ["H", "4e", 0.0907, 0.6614, 0.4375], ["H", "4e", 0.1299, 0.1304, 0.0231], ["H", "4e", 0.2524, 0.5887, 0.7508], ["H", "4e", 0.3079, 0.6063, 0.9774], ["H", "4e", 0.304, 0.5097, 0.4141], ["H", "4e", 0.4334, 0.088, 0.9122], ["H", "4e", 0.4088, 0.7469, 0.6048], ["H", "4e", 0.4182, 0.6693, 0.2753], ["F", "4e", 0.337, 0.6314, 0.5098]], "relaxed_in": "r²SCAN+rVV10", "starting_structure": "a measured one from the Crystallography Open Database"}, "values": {"sites": {"K": {"Vzz_1e21_V_per_m2": 0.86, "asymmetry": 0.65, "Vzz_axis": "at 51° to its shortest bond (to O)", "isotope": "39K", "quadrupole_coupling_size_MHz": 1.26, "highest_NQR_line_MHz": 0.672}, "O1": {"Vzz_1e21_V_per_m2": -13.4, "asymmetry": 0.85, "isotope": "17O", "quadrupole_coupling_size_MHz": 8.27, "highest_NQR_line_MHz": 2.24}, "O2": {"Vzz_1e21_V_per_m2": -13.6, "asymmetry": 0.84, "isotope": "17O", "quadrupole_coupling_size_MHz": 8.42, "highest_NQR_line_MHz": 2.29}, "O3": {"Vzz_1e21_V_per_m2": -13.0, "asymmetry": 0.85, "isotope": "17O", "quadrupole_coupling_size_MHz": 8.08, "highest_NQR_line_MHz": 2.19}, "O4": {"Vzz_1e21_V_per_m2": -12.7, "asymmetry": 0.89, "isotope": "17O", "quadrupole_coupling_size_MHz": 7.84, "highest_NQR_line_MHz": 2.11}, "H1": {"Vzz_1e21_V_per_m2": 3.72, "asymmetry": 0.12, "isotope": "2H", "quadrupole_coupling_size_MHz": 0.257, "highest_NQR_line_MHz": 0.2}, "H2": {"Vzz_1e21_V_per_m2": 3.36, "asymmetry": 0.13, "isotope": "2H", "quadrupole_coupling_size_MHz": 0.232, "highest_NQR_line_MHz": 0.182}, "H3": {"Vzz_1e21_V_per_m2": 3.76, "asymmetry": 0.12, "isotope": "2H", "quadrupole_coupling_size_MHz": 0.26, "highest_NQR_line_MHz": 0.203}, "H4": {"Vzz_1e21_V_per_m2": 3.41, "asymmetry": 0.14, "isotope": "2H", "quadrupole_coupling_size_MHz": 0.236, "highest_NQR_line_MHz": 0.185}, "H5": {"Vzz_1e21_V_per_m2": 3.56, "asymmetry": 0.12, "isotope": "2H", "quadrupole_coupling_size_MHz": 0.246, "highest_NQR_line_MHz": 0.192}, "H6": {"Vzz_1e21_V_per_m2": 3.5, "asymmetry": 0.13, "isotope": "2H", "quadrupole_coupling_size_MHz": 0.242, "highest_NQR_line_MHz": 0.189}, "H7": {"Vzz_1e21_V_per_m2": 3.5, "asymmetry": 0.11, "isotope": "2H", "quadrupole_coupling_size_MHz": 0.242, "highest_NQR_line_MHz": 0.188}, "H8": {"Vzz_1e21_V_per_m2": 3.51, "asymmetry": 0.11, "isotope": "2H", "quadrupole_coupling_size_MHz": 0.242, "highest_NQR_line_MHz": 0.189}, "F": {"Vzz_1e21_V_per_m2": 0.42, "asymmetry": 0.89}}}, "ground_state": {"method": "r²SCAN+rVV10", "program": "dft", "energy_above_hull_meV_per_atom": 0, "magnetic_order": "none"}, "notes_on_the_results": {"notes": ["Where the asymmetry is near 1, Vzz's sign and axis say little."]}, "run_times": {"this_property": ["r²SCAN+rVV10 single point with electric field gradients (56 atoms, 64 k-points): 17 s on 16 vCPUs (AMD EPYC)."]}}